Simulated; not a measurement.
{"formula": "CdSc2Se4", "space_group": "Fd-3m", "property": "point defect", "of": {"defect": "interstitial H"}, "method": {"name": "r²SCAN+rVV10 supercell at one k-point, searched from several starting structures in PBEsol, corrected for its size, and set against HSE06's band edges", "program": "VASP 6.6.1, with our DFT code for the band edges and the permittivity, and pydefect 0.10.1 for the correction", "known_error": "Hydrogen's levels were 0.07 eV from measured ones on average in eight semiconductors; formation energies were 0.5 eV off for Schottky and Frenkel pairs, nearly all in halides, and a like calculation of neutral oxygen vacancies was 0.8 eV off."}, "notes": ["Charges from +1 to −1 were calculated, in a supercell of 56 atoms whose images lie 11.2 Å apart. There, at one mean-value k-point, away from Γ, VASP relaxed ten defect structures with PBEsol, and then, with r²SCAN+rVV10, the best at each charge that the defect held. A relaxation stops, often at its first step in the second functional, once it is predicted to gain under 4 meV more in the first or 8 meV in the second, and that gain is counted. One that runs out of steps may have up to 50 meV left. The size correction (after Kumagai and Oba) uses a static permittivity of 15.5.", "H₂ is taken as no richer than at 1000 K and 1 bar, and all else is at 0 K."], "caution": "Some of these results are doubtful; see the notes after them.", "values": {"host_band_gap_eV": 1.36, "stable_charges": [1, -1], "further_charges_may_be_stable": true, "transition_levels": [{"charges": "+1/-1", "above_valence_band_eV": 1.32, "below_conduction_band_eV": 0.04}], "formation_energy_with_fermi_level_at_valence_band_top_eV": {"+1": 0.74, "-1": 3.38}, "formation_energy_with_fermi_level_in_mid_gap_eV": 1.42, "growth_for_these_energies": {"favours_the_defect": "most", "chemical_potentials_from_elements_at_0_K_eV": {"H": -0.71}, "in_equilibrium_with": ["H₂ gas at 1000 K and 1 bar"]}}, "structure": {"origin_choice": 2, "cell": {"a": 11.229}, "sites": [["Cd", "8a", 0.125, 0.125, 0.125], ["Sc", "16d", 0.5, 0.5, 0.5], ["Se", "32e", 0.2596, 0.2596, 0.2596]], "relaxed_in": "r²SCAN+rVV10", "starting_structure": "a calculated one from the Materials Project"}, "ground_state": {"method": "r²SCAN+rVV10", "program": "our DFT code", "energy_above_hull_meV_per_atom": 0, "magnetic_order": "none"}, "notes_on_the_results": {"notes": ["Aligned by the mean electrostatic potential, HSE06's valence-band top lies 0.23 eV below r²SCAN+rVV10's, and its conduction-band bottom 0.27 eV above r²SCAN+rVV10's, whose gap is 0.86 eV with the supercell's settings. Unless it is said below, a deep level stays put while those edges move, so its depth changes by that edge's shift.", "The level (+1/−1) takes more than one electron at once, but there the charge 0 lies 0.02 eV higher by a hydrogen-like estimate, so near that a negative U isn't shown.", "At a charge of +1, it has 1 Se at 1.53 Å. At a charge of −1, it has 4 Sc at 2.15 to 2.26 Å and 4 Se at 2.41 to 2.47 Å.", "The level (+1/−1) lies inside r²SCAN's own conduction band, and would leave the gap if it moved with that edge to HSE06's. The level (+1/−1) lies so near the conduction-band bottom that the charge −1 may not be stable. Only its likeliest places were calculated, so a lower one may have been missed. Only the nearest neighbours are listed, so longer bonds may be left out.", "The remaining notes are on the crystal's structure and ground state.", "At its size, the gap in r²SCAN+rVV10 is typically 20 to 40% too narrow, by our tests, and can be under half the real one."]}, "run_times": {"this_property": ["Our DFT code, r²SCAN single point, 2 runs (14 atoms): 6 s (3×3×3 k-mesh) and 10 s (5×5×5 k-mesh) on 4 vCPUs (AMD EPYC).", "Our DFT code, r²SCAN single point with band energies, 2 runs (14 atoms, 4×4×4 k-mesh): 10 s (bands at 2 k-points) and 20 s (bands at 32 k-points) on 4 vCPUs (AMD EPYC).", "Our DFT code, HSE06 single point (14 atoms, 4×4×4 k-mesh): 33 s on 16 vCPUs (AMD EPYC 9R45).", "Our DFT code, r²SCAN single point with band energies (14 atoms, 4×4×4 k-mesh, bands at 4 k-points): 5 s on 4 vCPUs (AMD EPYC 9R45).", "Our DFT code, r²SCAN DFPT Γ-point phonons, permittivity and Born charges with their ground state (14 atoms, 4×4×4 k-mesh, 6×6×6 k-mesh for the density and further k-points of its own for the field's response): 2.4 min on 4 vCPUs (Intel Xeon 6975P-C).", "pydefect, finite-size charge corrections, 10 runs: 2 s each on 4 vCPUs (Intel Xeon), summing to 20 s.", "Its runs, timed or not, include those on the perfect crystal, and any on an element, but not those behind its hull of competing phases."]}}